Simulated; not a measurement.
{"material": "SrZrO₃/BaTiO₃ on BaTiO₃(001)", "family": "junctions of perovskite oxides", "design": {"substrate": "BaTiO3", "face": "001", "first": "SrZrO3", "second": "BaTiO3"}, "junction": "SrZrO₃/BaTiO₃ on BaTiO₃(001)", "structure": "perovskite", "substrate": "BaTiO₃", "face": "(001)", "method": {"program": "dft", "version": "0.2.0 for most permittivities and relaxations of superlattices", "settings": "PAW at 520 eV. Each layer is relaxed in r²SCAN as a strained bulk crystal. Its band edges are those of a dielectric-dependent hybrid, which is PBE0 with its share of exact exchange set once to the inverse of the layer's electronic permittivity in r²SCAN. r²SCAN adds the shifts from a finer k-mesh and from spin–orbit coupling. The potentials at the atoms of an r²SCAN superlattice line up the two layers, whose middles are held while the interfaces relax, and the barriers are the mean of its two interfaces'."}, "check_against_measurements": {"summary": "The barrier for holes was compared with five measured junctions (Schafranek et al., 2011; Treske et al., 2015; Baniecki et al., 2017; Kim et al., 2019; Hoffmann et al., 2026), which are too few for a verdict. Two of the five are photoemission values that their authors think 0.3 and 0.4 eV too small, and two more junctions were left out since laboratories disagree. Its mean error was 0.58 eV in a value, more than the measured values' mean size of 0.34 eV, and 0.43 eV in a change between two junctions, which beats predicting no change (0.73 eV) only through one of the five. Two barriers calculated as 1.1 eV were measured as 0.16 and 0.30 eV, and one calculated as −0.54 eV as 0.15 eV. HSE06, which hadn't been chosen beforehand, did better on the same five, with 0.37 eV in a value and 0.16 eV in a change. The barrier for electrons did worse than predicting no change, with a mean error of 1.2 eV on six junctions, whose values were derived from valence offsets and gaps, or from tunnelling fits that their authors call underestimates (Kim et al., 2017 and 2019; Cho et al., 2021). Alloys and the gaps are unchecked.", "properties": {"barrier for holes": {"bar": "missed, with too few cases, an error in a change of 0.43 eV, against a bar of 0.35 and 0.73 for predicting no change, and an error in a value of 0.58 eV, against a bar of 0.17", "least_change_taken_as_resolved": "0.75 eV"}}, "failed": {"barrier for electrons": "an error in a change of 0.83 eV, against a bar of 0.13 and 0.27 for predicting no change"}}, "warnings": "An alloy is one small ordered cell, the interfaces are undoped, and the atoms don't vibrate. Whether a layer could be grown, or would relax its strain, separate or take another structure, is untested. Each bulk layer keeps a centre of inversion, so a ferroelectric is calculated unpolarised. The superlattice's free planes can polarise. In five junctions with a titanate, barring their moves in the plane changed the r²SCAN line-up by up to 0.05 eV. Relaxed in the DFT code's r²SCAN, eleven alloys' lattice constants lay from 0.1% below to 0.8% above the interpolated ones, so an alloy's strains can be out by that much. Two B cations in equal amounts are in rock-salt order, whose gap may be far from a random alloy's. The layers share an AO plane at one interface and a BO₂ plane at the other, and the barriers are the mean of the two. Those planes leave no charge even where the cations' valences differ, so any electron gas is left out.", "definitions": "The barrier for electrons is the second layer's conduction edge less the first's, and that for holes is the first's valence edge less the second's. Of the four methods, the last is the result, and the only one that the check against measurements speaks of. The substrate only sets the lattice in the plane. Strain is positive under tension, against a lattice that in an alloy is interpolated linearly between calculated ones.", "barriers_from_the_first_layer_into_the_second_eV": {"r²SCAN": {"electrons": -1.712, "holes": -0.412}, "HSE06": {"electrons": -1.659, "holes": -0.467}, "dielectric-dependent hybrid": {"electrons": -1.885, "holes": -0.855}, "that hybrid with spin–orbit coupling": {"electrons": -1.876, "holes": -0.838}}, "calculated_alignment": "straddling (type I)", "layers": [{"material": "SrZrO₃", "is_an_ordered_model_of_an_alloy": false, "strains_along_the_cell_vectors_in_the_plane_percent": [-2.8, -2.8], "principal_strains_in_the_plane_percent": [-2.8, -2.8], "strain_along_the_growth_percent": 2.84, "mean_bonds_A": {"Zr–O": 2.081}, "mean_B_O_B_angles_degrees": {"in the plane": 150.9, "across the plane": 174.3}, "electronic_permittivity_r2scan": 4.27, "share_of_exact_exchange": 0.234, "orbitals_of_the_edges_r2scan": {"valence": {"O 2p": 0.988, "Zr 4p": 0.011}, "conduction": {"O 2p": 0.036, "Zr 4d": 0.959}}, "gap_eV": {"r²SCAN": 4.296, "HSE06": 5.347, "dielectric-dependent hybrid": 5.943, "that hybrid with spin–orbit coupling": 5.901}, "structure_before_relaxing_A": {"symbols": ["O", "O", "O", "O", "O", "O", "O", "O", "O", "O", "O", "O", "Zr", "Zr", "Zr", "Zr", "Sr", "Sr", "Sr", "Sr"], "cell": [[5.649, 0.0, 0.0], [0.0, 5.649, 0.0], [0.0, 0.0, 8.361501]], "positions": [[1.271025, 1.553475, -0.209022], [4.095525, 1.271025, 0.209022], [1.553475, 4.377975, -0.209022], [4.377975, 4.095525, 0.209022], [0.28247, 0.0, 2.090375], [2.54203, 2.8245, 2.090375], [1.553475, 1.271025, 4.389773], [4.377975, 1.553475, 3.971728], [1.271025, 4.095525, 4.389773], [4.095525, 4.377975, 3.971728], [-0.28247, 0.0, 6.271126], [3.10697, 2.8245, 6.271126], [0.0, 0.0, 0.0], [2.8245, 2.8245, 0.0], [0.0, 0.0, 4.18075], [2.8245, 2.8245, 4.18075], [2.8245, 0.0, 2.090375], [0.0, 2.8245, 2.090375], [2.8245, 0.0, 6.271126], [0.0, 2.8245, 6.271126]]}, "structure_after_relaxing_A": {"symbols": ["O", "O", "O", "O", "O", "O", "O", "O", "O", "O", "O", "O", "Zr", "Zr", "Zr", "Zr", "Sr", "Sr", "Sr", "Sr"], "cell": [[5.649, 0.0, 0.0], [0.0, 5.649, 0.0], [0.0, -0.017102, 8.453179]], "positions": [[1.048675, 1.758826, 8.388068], [3.873175, 1.048572, 0.06511], [1.775825, 4.583326, 8.388068], [4.600325, 3.873072, 0.06511], [0.105214, -0.004276, 2.113295], [2.719286, 2.820224, 2.113295], [1.775825, 1.040021, 4.2917], [4.600325, 1.767377, 4.161479], [1.048675, 3.864521, 4.2917], [3.873175, 4.591877, 4.161479], [5.543786, -0.012827, 6.339884], [2.929714, 2.811673, 6.339884], [-0.0, 0.0, -0.0], [2.8245, 2.8245, -0.0], [-0.0, -0.008551, 4.226589], [2.8245, 2.815949, 4.226589], [2.801617, -0.004276, 2.113295], [0.022883, 2.820224, 2.113295], [2.847383, -0.012827, 6.339884], [-0.022883, 2.811673, 6.339884]]}}, {"material": "BaTiO₃", "is_an_ordered_model_of_an_alloy": false, "strains_along_the_cell_vectors_in_the_plane_percent": [0.0, 0.0], "principal_strains_in_the_plane_percent": [0.0, 0.0], "strain_along_the_growth_percent": -0.01, "mean_bonds_A": {"Ti–O": 1.997}, "mean_B_O_B_angles_degrees": {"in the plane": 180.0, "across the plane": 180.0}, "electronic_permittivity_r2scan": 6.04, "share_of_exact_exchange": 0.165, "orbitals_of_the_edges_r2scan": {"valence": {"O 2p": 1.0}, "conduction": {"Ti 3d": 1.0}}, "gap_eV": {"r²SCAN": 2.173, "HSE06": 3.222, "dielectric-dependent hybrid": 3.203, "that hybrid with spin–orbit coupling": 3.187}, "structure_before_relaxing_A": {"symbols": ["O", "O", "O", "O", "O", "O", "O", "O", "O", "O", "O", "O", "Ti", "Ti", "Ti", "Ti", "Ba", "Ba", "Ba", "Ba"], "cell": [[5.649, 0.0, 0.0], [0.0, 5.649, 0.0], [0.0, 0.0, 7.988]], "positions": [[1.271025, 1.553475, -0.199722], [4.095525, 1.271025, 0.199722], [1.553475, 4.377975, -0.199722], [4.377975, 4.095525, 0.199722], [0.282418, 0.0, 1.997], [2.542082, 2.8245, 1.997], [1.271025, 1.553475, 4.193722], [4.095525, 1.271025, 3.794278], [1.553475, 4.377975, 4.193722], [4.377975, 4.095525, 3.794278], [-0.282418, 0.0, 5.991], [3.106918, 2.8245, 5.991], [0.0, 0.0, 0.0], [2.8245, 2.8245, 0.0], [0.0, 0.0, 3.994], [2.8245, 2.8245, 3.994], [2.8245, 0.0, 1.997], [0.0, 2.8245, 1.997], [2.8245, 0.0, 5.991], [0.0, 2.8245, 5.991]]}, "structure_after_relaxing_A": {"symbols": ["O", "O", "O", "O", "O", "O", "O", "O", "O", "O", "O", "O", "Ti", "Ti", "Ti", "Ti", "Ba", "Ba", "Ba", "Ba"], "cell": [[5.649, 0.0, 0.0], [0.0, 5.649, 0.0], [0.0, 0.0, 7.987592]], "positions": [[1.412402, 1.412211, 7.987475], [4.236902, 1.412289, 0.000116], [1.412098, 4.236711, 7.987475], [4.236598, 4.236789, 0.000116], [0.000198, -4.3e-05, 1.996898], [2.824302, 2.824457, 1.996898], [1.412402, 1.412211, 3.993912], [4.236902, 1.412289, 3.99368], [1.412098, 4.236711, 3.993912], [4.236598, 4.236789, 3.99368], [5.648802, 4.3e-05, 5.990694], [2.824698, 2.824543, 5.990694], [0.0, 0.0, -0.0], [2.8245, 2.8245, -0.0], [-0.0, 0.0, 3.993796], [2.8245, 2.8245, 3.993796], [2.824537, -9e-06, 1.996898], [-3.7e-05, 2.824491, 1.996898], [2.824463, 9e-06, 5.990694], [3.7e-05, 2.824509, 5.990694]]}}], "superlattice": {"thicknesses_A": {"BaTiO₃": 22.0, "SrZrO₃": 27.5}, "atoms_held": [1, 3, 6, 8, 11, 14, 17, 20, 23, 26, 29, 31, 34, 36, 39, 42, 45, 48, 51, 53, 56, 59, 63, 66, 70, 73, 76, 79, 82, 85, 89, 92, 95, 98, 102, 105, 108, 111, 115, 118], "structure_before_relaxing_A": {"symbols": ["O", "O", "O", "O", "O", "O", "O", "O", "O", "O", "O", "O", "O", "O", "O", "O", "O", "O", "O", "O", "O", "O", "O", "O", "O", "O", "O", "O", "O", "O", "O", "O", "O", "Ti", "Ti", "Ti", "Ti", "Ti", "Ti", "Ti", "Ti", "Ti", "Ti", "Ti", "Ba", "Ba", "Ba", "Ba", "Ba", "Ba", "Ba", "Ba", "Ba", "Ba", "Ba", "O", "O", "O", "O", "O", "O", "O", "O", "O", "O", "O", "O", "O", "O", "O", "O", "O", "O", "O", "O", "O", "O", "O", "O", "O", "O", "O", "O", "O", "O", "O", "O", "O", "O", "O", "O", "O", "O", "O", "Zr", "Zr", "Zr", "Zr", "Zr", "Zr", "Zr", "Zr", "Zr", "Zr", "Zr", "Zr", "Zr", "Sr", "Sr", "Sr", "Sr", "Sr", "Sr", "Sr", "Sr", "Sr", "Sr", "Sr", "Sr", "Sr"], "cell": [[5.649, 0.0, 0.0], [0.0, 5.649, 0.0], [0.0, -0.055582, 49.43871]], "positions": [[1.412402, 1.35663, 49.438593], [1.412402, 1.412211, 7.987475], [1.412402, 1.412211, 15.975067], [4.236902, 1.412289, 7.987708], [4.236902, 1.412289, 15.9753], [1.412098, 4.181129, 49.438593], [1.412098, 4.236711, 7.987475], [1.412098, 4.236711, 15.975067], [4.236598, 4.236789, 7.987708], [4.236598, 4.236789, 15.9753], [0.000198, -4.3e-05, 1.996898], [0.000198, -4.3e-05, 9.98449], [0.000198, -4.3e-05, 17.972082], [2.824302, 2.824457, 1.996898], [2.824302, 2.824457, 9.98449], [2.824302, 2.824457, 17.972082], [1.412402, 1.412211, 3.993912], [1.412402, 1.412211, 11.981504], [1.412402, 1.412211, 19.969096], [4.236902, 1.412289, 3.99368], [4.236902, 1.412289, 11.981272], [4.236902, 1.412289, 19.968864], [1.412098, 4.236711, 3.993912], [1.412098, 4.236711, 11.981504], [1.412098, 4.236711, 19.969096], [4.236598, 4.236789, 3.99368], [4.236598, 4.236789, 11.981272], [4.236598, 4.236789, 19.968864], [5.648802, 4.3e-05, 5.990694], [5.648802, 4.3e-05, 13.978286], [2.824698, 2.824543, 5.990694], [2.824698, 2.824543, 13.978286], [2.824698, 2.824543, 21.965878], [-0.0, -0.0, 0.0], [-0.0, -0.0, 7.987592], [-0.0, -0.0, 15.975184], [2.8245, 2.8245, 7.987592], [2.8245, 2.8245, 15.975184], [-0.0, -0.0, 3.993796], [-0.0, -0.0, 11.981388], [-0.0, -0.0, 19.96898], [2.8245, 2.8245, 3.993796], [2.8245, 2.8245, 11.981388], [2.8245, 2.8245, 19.96898], [2.824537, -9e-06, 1.996898], [2.824537, -9e-06, 9.98449], [2.824537, -9e-06, 17.972082], [5.648963, 2.824491, 1.996898], [5.648963, 2.824491, 9.98449], [5.648963, 2.824491, 17.972082], [2.824463, 9e-06, 5.990694], [2.824463, 9e-06, 13.978286], [3.7e-05, 2.824509, 5.990694], [3.7e-05, 2.824509, 13.978286], [3.7e-05, 2.824509, 21.965878], [1.048675, 1.771653, 24.014062], [1.048675, 1.754551, 32.467241], [1.048675, 1.737449, 40.92042], [3.873175, 1.044297, 24.144283], [3.873175, 1.027195, 32.597462], [3.873175, 1.010093, 41.050641], [3.873175, 1.048572, 0.06511], [1.775825, 4.596153, 24.014062], [1.775825, 4.579051, 32.467241], [1.775825, 4.561949, 40.92042], [4.600325, 3.868797, 24.144283], [4.600325, 3.851695, 32.597462], [4.600325, 3.834593, 41.050641], [4.600325, 3.873072, 0.06511], [0.105214, -0.008551, 26.192468], [0.105214, -0.025653, 34.645647], [0.105214, -0.042755, 43.098826], [2.719286, 2.815949, 26.192468], [2.719286, 2.798847, 34.645647], [2.719286, 2.781745, 43.098826], [1.775825, 1.035746, 28.370873], [1.775825, 1.018644, 36.824052], [1.775825, 1.001542, 45.277231], [4.600325, 1.763102, 28.240652], [4.600325, 1.746, 36.693831], [4.600325, 1.728898, 45.14701], [1.048675, 3.860246, 28.370873], [1.048675, 3.843144, 36.824052], [1.048675, 3.826042, 45.277231], [3.873175, 4.587602, 28.240652], [3.873175, 4.5705, 36.693831], [3.873175, 4.553398, 45.14701], [5.543786, -0.0, 21.965878], [5.543786, -0.017102, 30.419057], [5.543786, -0.034204, 38.872236], [5.543786, -0.051306, 47.325415], [2.929714, 2.807398, 30.419057], [2.929714, 2.790296, 38.872236], [2.929714, 2.773194, 47.325415], [-0.0, -0.004275, 24.079173], [-0.0, -0.021377, 32.532352], [-0.0, -0.038479, 40.985531], [2.8245, 2.820225, 24.079173], [2.8245, 2.803123, 32.532352], [2.8245, 2.786021, 40.985531], [2.8245, 2.8245, 0.0], [-0.0, -0.012826, 28.305762], [-0.0, -0.029928, 36.758941], [-0.0, -0.04703, 45.21212], [2.8245, 2.811674, 28.305762], [2.8245, 2.794572, 36.758941], [2.8245, 2.77747, 45.21212], [2.801617, -0.008551, 26.192468], [2.801617, -0.025653, 34.645647], [2.801617, -0.042755, 43.098826], [0.022883, 2.815949, 26.192468], [0.022883, 2.798847, 34.645647], [0.022883, 2.781745, 43.098826], [2.847383, -0.0, 21.965878], [2.847383, -0.017102, 30.419057], [2.847383, -0.034204, 38.872236], [2.847383, -0.051306, 47.325415], [5.626117, 2.807398, 30.419057], [5.626117, 2.790296, 38.872236], [5.626117, 2.773194, 47.325415]]}, "structure_after_relaxing_A": {"symbols": ["O", "O", "O", "O", "O", "O", "O", "O", "O", "O", "O", "O", "O", "O", "O", "O", "O", "O", "O", "O", "O", "O", "O", "O", "O", "O", "O", "O", "O", "O", "O", "O", "O", "Ti", "Ti", "Ti", "Ti", "Ti", "Ti", "Ti", "Ti", "Ti", "Ti", "Ti", "Ba", "Ba", "Ba", "Ba", "Ba", "Ba", "Ba", "Ba", "Ba", "Ba", "Ba", "O", "O", "O", "O", "O", "O", "O", "O", "O", "O", "O", "O", "O", "O", "O", "O", "O", "O", "O", "O", "O", "O", "O", "O", "O", "O", "O", "O", "O", "O", "O", "O", "O", "O", "O", "O", "O", "O", "O", "Zr", "Zr", "Zr", "Zr", "Zr", "Zr", "Zr", "Zr", "Zr", "Zr", "Zr", "Zr", "Zr", "Sr", "Sr", "Sr", "Sr", "Sr", "Sr", "Sr", "Sr", "Sr", "Sr", "Sr", "Sr", "Sr"], "cell": [[5.649, 0.0, 0.0], [0.0, 5.649, 0.0], [0.0, -0.055582, 49.43871]], "positions": [[1.273913, 1.403524, 49.270283], [1.412402, 1.412211, 7.987475], [1.467298, 1.4311, 15.982005], [4.236902, 1.412289, 7.987708], [4.293814, 1.392967, 15.984694], [1.457029, 4.322699, 49.27075], [1.412098, 4.236711, 7.987475], [1.468691, 4.21849, 15.980198], [4.236598, 4.236789, 7.987708], [4.294788, 4.253015, 15.983465], [0.014282, -0.012846, 1.994766], [0.000198, -4.3e-05, 9.98449], [0.008051, -0.004749, 17.97987], [2.811805, 2.805242, 2.020888], [2.824302, 2.824457, 9.98449], [2.822626, 2.825267, 17.977735], [1.400134, 1.357926, 3.989726], [1.412402, 1.412211, 11.981504], [1.39016, 1.368619, 20.003434], [4.260604, 1.365659, 3.980883], [4.236902, 1.412289, 11.981272], [4.195016, 1.431047, 19.97965], [1.427974, 4.17922, 3.991071], [1.412098, 4.236711, 11.981504], [1.368019, 4.253726, 20.009209], [4.210491, 4.187337, 3.982607], [4.236598, 4.236789, 11.981272], [4.165281, 4.238431, 19.997489], [5.647655, -0.013426, 6.004995], [5.648802, 4.3e-05, 13.978286], [2.826206, 2.810302, 5.994637], [2.824698, 2.824543, 13.978286], [2.825033, 2.793141, 21.944024], [-0.010128, 0.003117, -0.157261], [0.0, 0.0, 7.987592], [-0.095644, -0.001004, 15.980778], [2.8245, 2.8245, 7.987592], [2.727292, 2.824239, 15.980813], [0.002079, 0.102014, 3.951225], [0.0, 0.0, 11.981388], [0.104489, 0.001517, 19.988033], [2.821454, 2.925431, 4.015495], [2.8245, 2.8245, 11.981388], [2.927809, 2.824335, 19.986656], [2.824424, 0.016234, 1.996914], [2.824537, -9e-06, 9.98449], [2.828463, -0.000899, 17.973684], [5.646384, 2.845821, 1.996526], [5.648963, 2.824491, 9.98449], [5.651942, 2.823907, 17.975787], [2.82515, 0.018349, 6.002583], [2.824463, 9e-06, 13.978286], [-0.000826, 2.84023, 6.002337], [3.7e-05, 2.824509, 13.978286], [0.026041, 2.830725, 21.939917], [1.076003, 1.745127, 24.182339], [1.048675, 1.754551, 32.467241], [1.049881, 1.734303, 40.92157], [3.89134, 1.061581, 24.07434], [3.873175, 1.027195, 32.597462], [3.873287, 1.008704, 41.048794], [4.190091, 1.273871, -0.110782], [1.768664, 4.588879, 23.968617], [1.775825, 4.579051, 32.467241], [1.774148, 4.559841, 40.920334], [4.566815, 3.903853, 24.2122], [4.600325, 3.851695, 32.597462], [4.600988, 3.833266, 41.047296], [4.378573, 4.192166, -0.110555], [0.078851, -0.042948, 26.200536], [0.105214, -0.025653, 34.645647], [0.095791, -0.043338, 43.101841], [2.755447, 2.841148, 26.200778], [2.719286, 2.798847, 34.645647], [2.727208, 2.7857, 43.089409], [1.774466, 1.04132, 28.343294], [1.775825, 1.018644, 36.824052], [1.782723, 0.989537, 45.26523], [4.601457, 1.764677, 28.259565], [4.600325, 1.746, 36.693831], [4.603701, 1.72605, 45.157238], [1.051933, 3.864062, 28.389638], [1.048675, 3.843144, 36.824052], [1.038623, 3.81579, 45.267149], [3.869603, 4.595321, 28.257643], [3.873175, 4.5705, 36.693831], [3.872403, 4.554901, 45.158961], [5.582761, 0.005236, 21.941426], [5.554043, -0.011493, 30.422921], [5.543786, -0.034204, 38.872236], [5.586018, -0.044098, 47.339781], [2.925181, 2.797184, 30.422975], [2.929714, 2.790296, 38.872236], [2.899803, 2.783421, 47.281278], [0.008482, -0.003287, 24.093815], [0.0, -0.021377, 32.532352], [-0.000615, -0.040224, 40.983784], [2.825786, 2.822791, 24.093643], [2.8245, 2.803123, 32.532352], [2.82504, 2.784612, 40.97945], [2.821096, 2.827866, -0.085938], [-0.000381, -0.010782, 28.310392], [0.0, -0.029928, 36.758941], [0.00167, -0.051655, 45.209685], [2.82688, 2.817475, 28.310255], [2.8245, 2.794572, 36.758941], [2.822457, 2.773144, 45.193675], [2.810801, -0.005774, 26.167561], [2.801617, -0.025653, 34.645647], [2.804097, -0.048231, 43.098447], [0.017472, 2.832548, 26.228582], [0.022883, 2.798847, 34.645647], [0.020262, 2.776691, 43.098283], [2.876122, 0.008117, 21.87462], [2.842281, -0.008784, 30.414856], [2.847383, -0.034204, 38.872236], [2.831558, -0.062695, 47.354906], [5.625138, 2.809188, 30.425817], [5.626117, 2.790296, 38.872236], [5.633019, 2.762559, 47.355043]]}}, "run_times": ["r²SCAN relaxation of a strained layer in the DFT code, 4 runs (20 atoms): 22 to 65 s each on 16 vCPUs (AMD EPYC).", "r²SCAN bands and permittivity of a strained layer in the DFT code, 2 runs (20 atoms): 56 to 106 s each on 16 vCPUs (AMD EPYC, Intel Xeon).", "r²SCAN, HSE06, dielectric-dependent hybrid and spin–orbit levels of a strained layer in the DFT code, 2 runs (20 atoms): 122 s each on 16 vCPUs (AMD EPYC).", "r²SCAN relaxation of the superlattice (120 atoms): 243 s on 16 vCPUs (AMD EPYC)."]}